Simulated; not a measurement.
{"material": "amorphous La₆₃Al₁₉Hf₉Y₉ oxynitride with 32% N", "nominal_atomic_percent": {"Al": 8.15, "Hf": 3.86, "La": 27.02, "N": 18.28, "O": 38.84, "Y": 3.86}, "how_its_cells_were_made": "The learned potential PET-MAD-S 1.6 cooled 6 melts of about 98 atoms (starting temperature 3900 to 4200 K) at 87 to 93 K/ps, with its pressure corrected to DFT's, to 45% of their starting temperature, and then to 300 K in a few ps. VASP, in r²SCAN+rVV10 without spin, then relaxed each glass's atoms and volume at 0 K. Springs kept the hot anions from pairing. So fast a quench leaves more disorder than a real glass has, and the composition may really crystallise or unmix.", "cell": "Number 3 of 6. One cell's values scatter about the glass's.", "atoms_in_the_cell": {"Al": 8, "Hf": 4, "La": 26, "N": 18, "O": 38, "Y": 4}, "structure": {"method": "A learned potential's quench, last relaxed in r²SCAN+rVV10 by our DFT code.", "cubic_cell_side_angstrom": 11.562, "positions_angstrom": {"Al": [[9.24, 11.39, 8.92], [3.27, 6.22, 3.41], [10.26, 10.57, 2.34], [0.61, 6.1, 6.75], [5.72, 4.33, 11.03], [0.29, 8.01, 0.73], [8.93, 0.36, 0.55], [0.61, 9.54, 7.73]], "Hf": [[5.94, 2.18, 1.21], [3.28, 1.57, 10.83], [2.73, 0.23, 8.16], [2.97, 8.75, 2.09]], "La": [[1.19, 3.81, 4.79], [6.55, 1.05, 9.78], [6.43, 6.6, 8.98], [8.71, 8.56, 0.43], [11.05, 5.86, 9.83], [4.73, 1.28, 5.51], [8.48, 11.08, 5.82], [10.17, 5.88, 2.6], [9.44, 2.08, 3.66], [7.12, 7.65, 4.98], [9.27, 8.36, 8.15], [2.98, 0.94, 2.42], [0.14, 2.47, 0.83], [2.58, 5.18, 0.47], [2.85, 7.57, 8.91], [5.64, 9.8, 7.86], [9.36, 4.86, 6.09], [0.41, 10.61, 10.75], [3.24, 9.13, 5.43], [2.66, 3.77, 8.21], [6.71, 3.5, 7.46], [11.05, 2.38, 8.29], [5.92, 6.74, 1.52], [11.25, 8.39, 4.64], [6.05, 10.45, 2.61], [0.6, 0.58, 5.31]], "N": [[7.76, 1.75, 0.51], [10.81, 10.75, 8.25], [1.77, 1.74, 9.46], [4.3, 7.82, 7.04], [3.45, 10.39, 3.32], [10.67, 2.43, 5.72], [1.89, 8.89, 0.38], [5.04, 2.68, 10.82], [0.44, 7.67, 7.69], [2.01, 9.99, 8.89], [11.22, 5.95, 5.12], [10.71, 0.36, 1.07], [10.83, 8.78, 2.14], [2.34, 1.81, 6.54], [5.02, 6.26, 4.0], [10.09, 3.64, 2.11], [6.3, 4.22, 1.37], [4.29, 0.2, 9.47]], "O": [[4.78, 9.03, 1.21], [7.15, 8.37, 2.6], [2.54, 2.81, 0.78], [2.29, 0.1, 0.31], [2.22, 7.68, 3.76], [9.2, 6.01, 8.18], [7.93, 10.63, 8.03], [8.83, 11.0, 10.6], [0.4, 6.23, 0.77], [4.76, 4.71, 8.18], [5.0, 3.55, 5.57], [6.11, 1.32, 7.35], [8.24, 5.72, 4.02], [6.5, 10.36, 5.01], [1.87, 5.48, 9.8], [4.86, 5.84, 10.97], [2.36, 4.76, 3.11], [5.4, 1.68, 3.12], [1.03, 1.81, 3.34], [1.0, 9.89, 5.99], [9.25, 8.87, 5.67], [8.47, 10.73, 1.83], [7.82, 8.05, 10.04], [2.28, 5.44, 6.42], [7.15, 8.1, 7.29], [6.81, 5.51, 6.35], [10.83, 8.31, 10.8], [7.16, 4.37, 9.98], [8.72, 6.17, 0.76], [10.53, 3.65, 10.55], [4.95, 0.34, 0.69], [0.1, 4.6, 7.7], [8.92, 1.56, 8.7], [3.55, 6.78, 1.75], [3.91, 10.96, 6.68], [7.8, 2.97, 5.05], [10.27, 11.14, 4.03], [4.83, 8.65, 9.72]], "Y": [[4.51, 5.75, 6.19], [3.86, 10.08, 11.01], [6.39, 4.27, 3.95], [8.58, 3.98, 0.21]]}}, "density": {"method": "The volume that VASP's r²SCAN+rVV10 gave after the learned potential's quench.", "known_error": "It was 4% from the measured density (root mean square) in 45 oxide glasses and dense films.", "g_per_cm3": 6.18}, "thermal_conductivity": {"method": "Calculated by the harmonic theory of Allen and Feldman, in r²SCAN+rVV10 without spin, by our plane-wave PAW DFT code. That relaxed the cell's atoms again at its volume, to 0.003 eV/Å, and found its force constants by perturbation theory, at 500 eV and Γ. They were interpolated to 4×4×4 wavevectors, with the long-ranged forces of the Born charges. A mode's diffusivity sums its couplings to the others by the heat flux, and we gave that sum's delta function a Gaussian's standard deviation of 0.93 meV, which is four spacings of the lower half of the modes. The modes have Bose–Einstein statistics, and the structure is frozen at every temperature. Anharmonicity, the long free paths of sound waves, any electrons' heat and a film's interfaces are left out.", "known_error": "It usually reads low, and it failed its check on films. For about 55 bulk oxide glasses at room temperature, it gave a median 0.8 of the measured value, and 0.65 to 1.1 for eight in ten. About a quarter of those were measured as diffusivities, which we multiplied by our own heat capacities. For 19 oxide and nitride films the median was 0.8 too, but that range was 0.5 to 1.6, and it predicted the changes between one laboratory's films no better than assuming none. In–Zn and In–Ga–Zn oxides read 0.45 to 0.75, and no oxide of Hf or Zr could be checked. Other temperatures are nearly unchecked, and the cold values can be much lower still, as Si₃N₄'s was at 100 K.", "cautions": ["Some of these results are doubtful; see the notes after them."], "at_300_k_w_per_m_k": 0.734, "along_x_y_and_z_at_300_k_w_per_m_k": [0.699, 0.775, 0.727], "by_temperature_w_per_m_k": {"100 K": 0.406, "150 K": 0.539, "200 K": 0.631, "250 K": 0.692, "300 K": 0.734, "400 K": 0.783, "500 K": 0.809, "600 K": 0.824}, "notes_on_the_results": {"cautions": ["In this cell, some interpolated modes away from Γ are imaginary, and are left out."]}}, "dielectric_response": {"method": "Perturbation theory in r²SCAN+rVV10 by our DFT code, on a shifted 2×2×2 mesh, with the ions' part from the harmonic modes at Γ. One soft mode can dominate that part in a cell.", "known_error": "These weren't themselves checked against measurements. In 356 oxide cells both constants were a median 2% above those of a method in VASP, whose static constant erred by about 25% against measured oxides. That one was 1.6 to 1.8 times too high for five of nine films with much La or Zr, and only 0.4 to 0.6 of the four highest measured constants, those of Nb₂O₅, SrTa₂O₆, LaLuO₃ and a bismuth borate.", "electronic_dielectric_constant": 5.04, "static_dielectric_constant": 26.8, "mean_born_charges_e": {"Al": 2.49, "Hf": 3.96, "La": 4.08, "N": -3.09, "O": -2.65, "Y": 3.64}}, "run_times": ["r²SCAN+rVV10 relaxation, perturbation theory with a field and Allen–Feldman sums in our DFT code (98 atoms): 797 s on 16 vCPUs (AMD EPYC)."]}